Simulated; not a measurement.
{"formula": "V3BO6", "space_group": "Pnma", "property": "relaxed structure and formation energy", "method": {"name": "r²SCAN+U (U = 1 eV on V)", "program": "dft", "known_error": "On oxides and halides with a U in our tests, it missed measured formation enthalpies by 0.03 eV per atom and volumes by 1% on average. Its competing phases and elements may have used any of our builds. Put on one zero, their energies agreed within 0.13 meV per atom in nine of ten, but about one magnetic run in fifty ended in another state."}, "notes": ["A learned potential took the relaxation's first steps, and DFT finished it. No distortion of lower symmetry was looked for, except any that an order of spins or orbitals brings, so the crystal may be unstable against one.", "The hull is built from a list of measured and predicted phases of these elements, in the same method. Most of those were relaxed by a learned potential and then loosely by DFT, which in a few left the potential's cell as it was.", "The energies of the metals with a U, and of O₂, F₂ and Cl₂, each have a shift that is fitted to measured formation enthalpies.", "A label such as V1 counts that element's sites, in the structure's order.", "The formation energy is relative to V's fitted energy, α-rhombohedral B and O₂'s fitted energy.", "Our list of phases has no other structure of this formula, so none was compared.", "The relaxed crystal is itself among the listed phases, one from the Materials Project.", "In our tests on oxides, the gap in r²SCAN with a U missed measured ones by 0.5 eV on average, and was about as often too wide as too narrow.", "r²SCAN+U can choose the wrong magnetic order, or give one to a crystal that really has none."], "caution": "Some of these results are doubtful; see the notes after them.", "structure": {"cell": {"a": 10.179, "b": 8.575, "c": 4.427}, "sites": [["V", "4c", 0.0913, 0.25, 0.0347], ["V", "8d", 0.1295, 0.5693, 0.526], ["B", "4c", 0.2786, 0.25, 0.5952], ["O", "4c", 0.2752, 0.25, 0.273], ["O", "4c", 0.4128, 0.25, 0.7316], ["O", "8d", 0.0311, 0.0828, 0.2696], ["O", "8d", 0.2126, 0.1104, 0.7384]], "relaxed_in": "r²SCAN+U (U = 1 eV on V)", "before_relaxation": {"source": "a calculated one from the Materials Project", "space_group": "Pnma", "cell": {"a": 9.943, "b": 8.59, "c": 4.452}, "sites": [["V", "4c", 0.0992, 0.25, 0.0204], ["V", "8d", 0.1229, 0.5673, 0.5074], ["B", "4c", 0.284, 0.25, 0.5813], ["O", "4c", 0.2831, 0.25, 0.2576], ["O", "4c", 0.4217, 0.25, 0.7211], ["O", "8d", 0.034, 0.0876, 0.2617], ["O", "8d", 0.216, 0.1113, 0.7244]]}}, "values": {"formation_energy_eV_per_atom": -2.58, "energy_above_hull_meV_per_atom": 0, "band_gap_eV": 0.64, "gap_is_direct": false, "least_direct_gap_eV": 0.65, "density_g_per_cm3": 4.46, "volume_Å3_per_atom": 9.66, "magnetic_order": "ferromagnetic", "kind_of_order_is_decided_in_this_method": true, "net_moment_μB_per_formula_unit": 6.0, "dimensions_of_bonding": 3, "is_polar": false, "nearest_neighbours_Å": {"B–O": 1.43, "V–O": 1.87}, "neighbours": {"V1": "6 O (2 at 1.87 and 4 at 2.15 to 2.17 Å, the nearest two 100° apart) [VO₆ octahedron, uneven bonds, angles 67 to 100°]", "V2": "6 O at 1.87 to 2.13 Å [VO₆ octahedron, uneven bonds, angles 69 to 101°]", "B": "4 O (1 at 1.43, 1 at 1.49 and 2 at 1.51 Å)", "O1, O2 and O4": "1 B at 1.43 to 1.51 Å and 3 V at 1.99 to 2.17 Å", "O3": "3 V (2 at 1.87 and 1 at 2.00 Å)"}, "shortest_distances_of_other_pairs_Å": {"V–V": 2.9}, "lowest_mixture_of_other_formulas": [{"formula": "V2O3", "space_group": "C2/c", "share_of_atoms": 0.5, "formation_energy_eV_per_atom": -2.517, "structure_is_from": "the Materials Project"}, {"formula": "VBO3", "space_group": "R-3c", "share_of_atoms": 0.5, "formation_energy_eV_per_atom": -2.639, "structure_is_from": "the Materials Project"}], "energy_above_that_mixture_meV_per_atom": -3}, "notes_on_the_results": {"notes": ["Through its 6 O, V1 shares edges with 2 V and 1 B, and corners with 8 V (V–O–V 118 to 131°) and 2 B. Through its 6 O, V2 shares edges with 3 V and 1 B, and corners with 6 V (V–O–V 118 to 131°) and 2 B. Through its 4 O, B shares edges with 3 V, and corners with 6 V.", "The gap depends on the magnetic order: on the k-points of the final runs in r²SCAN+U, an order with opposed spins at +2.4 meV per V has a gap about 0.4 eV wider than the given order's.", "Occupations of the d shells' natural orbitals, out of 1 for each spin, with U = 1 eV on V: V1, majority 0.98, 0.97, 0.30, 0.21, 0.19 and minority 0.21, 0.17, 0.10, 0.07, 0.06; V2, majority 0.98, 0.97, 0.29, 0.22, 0.19 and minority 0.22, 0.19, 0.10, 0.07, 0.06.", "The electrons with a U may settle in several states, and this is the lowest that a search found in this cell.", "The band gap is indirect, from a point near k = (0, 0, 0.3) to the zone-boundary point k = (0.5, 0, 0). Both edges of the gap belong to the majority spin. The least direct gap within one spin lies at a point near k = (0, 0, 0.33). Here k is in the reciprocal axes of the conventional cell."]}, "run_times": {"relaxation_and_ground_state": ["The learned potential PET-OMat, first guess at the structure, which DFT may not use (40 atoms): 12 s on 4 vCPUs (AMD EPYC).", "r²SCAN+U single point, 67 runs: from 10 s (40 atoms, 60 k-points, light settings) to 86 s (40 atoms, 108 k-points, spin-polarised) on 16 vCPUs, summing to 41 min.", "r²SCAN+U single point, 2 runs (40 atoms, 16 k-points, spin-polarised, light settings): 28 to 30 s each on 4 vCPUs (AMD EPYC).", "r²SCAN+U search for the lowest filling of the orbitals, 2 runs (40 atoms, 8 k-points, spin-polarised, light settings): 46 s to 6.3 min each on 4 vCPUs (AMD EPYC).", "r²SCAN+U relaxation, 6 runs (40 atoms, spin-polarised): from 48 s (60 k-points, 6 steps) to 73 s (45 k-points, 7 steps) on 16 vCPUs (AMD EPYC), summing to 6.1 min.", "r²SCAN+U single point with band energies, 2 runs (40 atoms, 108 k-points, spin-polarised): 33 s (bands at 19 k-points) and 78 s (bands at 83 k-points) on 16 vCPUs (AMD EPYC).", "Together these used 13 vCPU-hours."]}}